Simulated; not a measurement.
{"formula": "MnCoRhAl", "space_group": "F-43m", "property": "relaxed structure and formation energy", "method": {"name": "r²SCAN", "program": "dft", "known_error": "On magnetic metals in our tests, it missed measured formation enthalpies by 0.08 eV per atom and volumes by 2% on average. Its competing phases and elements may have used any of our builds. Put on one zero, their energies agreed within 0.13 meV per atom in nine of ten, but about one magnetic run in fifty ended in another state."}, "notes": ["A learned potential took the relaxation's first steps, and DFT finished it. No distortion of lower symmetry was looked for, except any that an order of spins or orbitals brings, so the crystal may be unstable against one.", "The hull is built from a list of measured and predicted phases of these elements, in the same method. Most of those were relaxed by a learned potential and then loosely by DFT, which in a few left the potential's cell as it was.", "In our tests the cohesive energies of 22 transition metals missed by 0.4 eV per atom on average, and a compound carries its elements' errors in proportion.", "The states at the Fermi level are averaged over about 0.1 eV.", "Our list of phases has no other structure of this formula, so none was compared.", "r²SCAN puts the magnetic metals Cr, Fe and Co too low in energy beside many of their compounds, so one that has been made can seem unstable, most of all where that element is among its competing phases. In our tests, the formation energies of CoSb, Co₂P, Zr₂Co, HfCo₂, FeGe, FeSi and Cr₃Si lay about 0.1 to 0.2 eV per atom above measured ones, but those of Pt's alloys with Cr or Fe (CrPt₃, FePt, FePt₃ and Fe₃Pt) lay about as far below.", "r²SCAN can give a metal moments that are too large, or that the real one lacks, and can choose the wrong order."], "caution": "Some of these results are doubtful; see the notes after them.", "values": {"formation_energy_eV_per_atom": -0.574, "energy_above_hull_meV_per_atom": 104, "cohesive_energy_eV_per_atom": 4.82, "band_gap_eV": 0.0, "states_at_fermi_level_per_eV_per_atom": 0.32, "unenhanced_sommerfeld_coefficient_mJ_per_K2_per_mol_of_atoms": 0.76, "density_g_per_cm3": 7.83, "volume_Å3_per_atom": 12.92, "magnetic_order": "antiferromagnetic", "kind_of_order_is_decided_in_this_method": false, "net_moment_μB_per_formula_unit": 0.0, "dimensions_of_bonding": 3, "is_polar": false, "nearest_neighbours_Å": {"Co–Al": 2.56, "Mn–Co": 2.56, "Mn–Rh": 2.56}, "neighbours": {"Mn": "4 Co at 2.56 Å, 4 Rh at 2.56 Å and 6 Al at 2.96 Å", "Co": "4 Mn at 2.56 Å, 4 Al at 2.56 Å and 6 Rh at 2.96 Å", "Rh": "4 Mn at 2.56 Å, 4 Al at 2.56 Å and 6 Co at 2.96 Å", "Al": "4 Co at 2.56 Å, 4 Rh at 2.56 Å and 6 Mn at 2.96 Å"}, "lowest_mixture_of_other_formulas": [{"formula": "RhAl", "space_group": "Pm-3m", "share_of_atoms": 0.5, "formation_energy_eV_per_atom": -1.167, "structure_is_from": "the Materials Project"}, {"formula": "MnCo2", "space_group": "Cmmm", "share_of_atoms": 0.25, "formation_energy_eV_per_atom": -0.151, "structure_is_from": "our own calculations"}, {"formula": "Mn2Co", "space_group": "I4/mmm", "share_of_atoms": 0.25, "formation_energy_eV_per_atom": -0.227, "structure_is_from": "our own calculations"}], "energy_above_that_mixture_meV_per_atom": 104}, "structure": {"cell": {"a": 5.913}, "sites": [["Mn", "4a", 0, 0, 0], ["Co", "4c", 0.25, 0.25, 0.25], ["Rh", "4d", 0.75, 0.75, 0.75], ["Al", "4b", 0.5, 0.5, 0.5]], "relaxed_in": "r²SCAN", "before_relaxation": {"source": "a calculated one from the Open Quantum Materials Database", "space_group": "F-43m", "cell": {"a": 5.874}, "sites": [["Mn", "4a", 0, 0, 0], ["Co", "4c", 0.25, 0.25, 0.25], ["Rh", "4d", 0.75, 0.75, 0.75], ["Al", "4b", 0.5, 0.5, 0.5]]}}, "notes_on_the_results": {"notes": ["The formation energy is relative to antiferromagnetic δ-Mn (lower in r²SCAN than its usual form), ferromagnetic fcc Co (lower in r²SCAN than its usual form), fcc Rh and fcc Al.", "The magnetic order is undecided, since the lowest states are too close to rank with confidence.", "In its magnetic order, a distortion strains the crystal by up to 0.4% and shifts atoms by up to 0.03 Å, which is averaged out in the structure that is given."]}, "run_times": {"relaxation_and_ground_state": ["The learned potential PET-OMat, first guess at the structure, which DFT may not use (4 atoms): 10 s on 4 vCPUs (AMD EPYC).", "r²SCAN single point, 10 runs (spin-polarised): from 7 s (4 atoms, 6×6×6 k-mesh) to 47 s (16 atoms, 6×6×6 k-mesh, light settings) on 4 vCPUs, summing to 3.1 min.", "r²SCAN single point, 4 runs (spin-polarised): from 14 s (16 atoms, 216 k-points, light settings) to 28 s (8 atoms, 2,048 k-points) on 16 vCPUs (AMD EPYC), summing to 84 s.", "r²SCAN relaxation (4 atoms, 9×9×9 k-mesh, spin-polarised, 5 steps): 16 s on 4 vCPUs (AMD EPYC).", "r²SCAN relaxation, 4 runs (spin-polarised): from 11 s (4 atoms, 16×16×16 k-mesh, 4 steps) to 29 s (16 atoms, 256 k-points, 6 steps) on 16 vCPUs (AMD EPYC), summing to 71 s.", "r²SCAN single point with band energies (8 atoms, 2,048 k-points, bands at 213 k-points, spin-polarised): 34 s on 16 vCPUs (AMD EPYC).", "Together these used 65 vCPU-minutes."]}}